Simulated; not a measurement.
{"formula": "In2ZrNb2S6", "space_group": "R32", "property": "Bader charges", "method": {"name": "r²SCAN+rVV10, with Bader's analysis of the density", "program": "our DFT code", "known_error": "In our tests on over 100 crystals, our DFT code's and VASP's mean charges of an element differed by 0.01 e in the median, and by about 0.3 e at most, in perchlorates, where our DFT code's match a calculation with all the electrons."}, "notes": ["A Bader charge is not an oxidation state: in a salt it's usually smaller, and in an alloy it also counts how the atoms share the space.", "Our own script averages the atoms' charges, and gives any maximum of the density on a bond between two like atoms of a non-metal or metalloid to those atoms.", "Electrons between the atoms, as in an electride, count as an atom's unless the density has a maximum there."], "caution": "The crystal's structure or ground state is in some doubt; see the notes after the results.", "structure": {"cell": {"a": 5.934, "c": 24.258}, "sites": [["In", "6c", 0, 0, 0.1826], ["Zr", "3a", 0, 0, 0], ["Nb", "6c", 0, 0, 0.3337], ["S", "18f", 0.0006, 0.3447, 0.0643]], "relaxed_in": "r²SCAN+rVV10", "starting_structure": "a calculated one, made by putting other elements into a structure from the Materials Project or the Crystallography Open Database and relaxing it with the learned potential PET-OMat"}, "values": {"mean_charges_e": {"In": 0.67, "Zr": 1.88, "Nb": 1.61, "S": -1.07}, "mean_basin_volumes_Å3": {"In": 28.9, "Zr": 13.0, "Nb": 13.4, "S": 24.3}}, "ground_state": {"method": "r²SCAN+rVV10", "program": "our DFT code", "energy_above_hull_meV_per_atom": 84, "magnetic_order": "ferromagnetic", "kind_of_order_is_decided_in_this_method": false}, "notes_on_the_results": {"notes": ["The remaining notes are on the crystal's structure and ground state.", "The magnetic order is undecided, since the lowest states are too close to rank with confidence. DFT often gives a metal weak moments that the real one lacks, so this one's may not be real."]}, "run_times": {"this_property": ["Our DFT code, r²SCAN+rVV10 single point with Bader charges (11 atoms, 392 k-points, spin-polarised): 44 s on 16 vCPUs (AMD EPYC)."]}}